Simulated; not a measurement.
{"formula": "Ba2LaPd9", "space_group": "R-3m", "property": "optical response and colour of a metal", "method": {"name": "r²SCAN", "program": "dft", "known_error": "In our tests on 21 metals, its reflectance near 633 nm missed the measured one by 4 percentage points in the median, but by 19 to 28 in copper, TiN and AuAl₂, and in an earlier test by 38 in VN."}, "notes": ["The spectrum is that of independent particles, without local fields or spin–orbit coupling. The free electrons' damping isn't calculated, but taken as 0.1 eV. The transitions between bands are smeared by 0.1 eV, and their lifetimes, which would smooth peaks and dips, are left out.", "A reflectance is a flat surface's at normal incidence, and the colour is that of its mirror reflection in daylight. They and ε are means over polarisations. The film is free-standing and has that mean ε, and the sunlight is AM1.5G. The sphere is far smaller than the wavelength, and a value for a range is a mean over photon energy.", "r²SCAN misplaces the f levels of La, so the transitions from or to them are unreliable.", "The lowest plasmon is taken as the first energy at which ε₁ rises through zero with an ε₂ under 2, or under 5 if that zero is sharp. The strongest peak of energy loss can lie far higher. Over 8 eV ε₁ often grazes zero, so the plasmon can be many eV wide, and another zero could have counted. Its energy hasn't been tested against measurement."], "structure": {"cell": {"a": 5.464, "c": 27.743}, "sites": [["Ba", "6c", 0, 0, 0.1401], ["La", "3a", 0, 0, 0], ["Pd", "3b", 0, 0, 0.5], ["Pd", "6c", 0, 0, 0.3326], ["Pd", "18h", 0.1664, 0.8336, 0.4141]], "relaxed_in": "r²SCAN", "starting_structure": "a calculated one from the Alexandria database"}, "values": {"unscreened_plasma_energy_of_free_electrons_eV": 2.27, "least_unscreened_plasma_energy_over_polarisations_eV": 1.7, "polarisation_of_plasmon_and_onset": "across c", "lowest_plasmon_eV": 8.95, "interband_onset_eV": null, "reflectance_percent": {"450 nm": 51, "550 nm": 53, "633 nm": 54, "650 nm": 55}, "permittivity_at_633_nm": {"ε1": 1.2, "ε2": 21}, "interband_ε2": {"0.5 eV": 31, "0.75 eV": 25, "1 eV": 31, "1.25 eV": 30, "1.5 eV": 27, "2 eV": 21, "3 eV": 13, "5 eV": 6.9}, "colour_CIELAB": {"L*": 78, "a*": -1, "b*": 2, "C*": 2}, "sunlight_absorbed_by_an_opaque_piece_percent": 46, "daylight_through_a_10_nm_film_percent": 23, "width_of_hyperbolic_range_eV": 0.0, "absorption_of_a_small_sphere_in_water_um2_per_um3": {"400 to 700 nm": 15, "700 to 1350 nm": 4.5}, "mean_interband_ε2_from_800_to_2500_nm": 28}, "ground_state": {"method": "r²SCAN", "program": "dft", "energy_above_hull_meV_per_atom": 19, "magnetic_order": "none"}, "notes_on_the_results": {"notes": ["The free electrons' plasma energy is 2.27 eV (2.5 across c and 1.7 along c). The plasmon is given for light polarised across c, where the crystal conducts best. That polarisation's ε₁ first rises through zero at 0.45 eV, but with an ε₂ of 42 that is too damped to count as a plasmon. The lowest zero that is sharp, or has little loss, is the plasmon at 8.95 eV. By axis, the lowest plasmons are: none under 8 eV (a zero at 0.45 eV is too damped) across c and 8.00 eV (a zero at 0.27 eV is too damped) along c.", "Up to 8 eV, the mean ε₂ of the transitions between bands has a local peak of 33 at 1.1 eV. For light polarised across c, the ε₂ of the transitions between bands is already over 1 at 0.3 eV, the lowest energy that is looked at, so no onset is given. A clear window, in which it stays under 1 just above the plasmon, is looked for only where the plasmon lies under 5 eV.", "At 633 nm, by axis, ε is 5.0 + 20i across c and −6.5 + 25i along c. Depending on the polarisation, it reflects 50% across c and 62% along c, a contrast of 12 points.", "The absorption of a small sphere of it in water has no strong, clear peak between 0.5 and 5 eV, but rises to 76 μm² per μm³ by 5 eV. The sphere's plasmon needs ε₁ near −3.5 and a small ε₂.", "From 1.69 eV to 2.99 eV, ε₁ is negative for one polarisation and positive for another, and that is the widest of several such stretches. But to count as hyperbolic it has to be larger in size than ε₂ in both, and no such range is 0.05 eV wide. Within that stretch it comes nearest at 1.93 eV, where ε is 5.2 + 20i across c and −6.8 + 26i along c."]}, "run_times": {"this_property": ["r²SCAN single point with independent-particle optics (12 atoms, 256 k-points, 233 bands, k·p interpolation between the k-points): 4.1 min on 4 vCPUs (AMD EPYC)."]}}